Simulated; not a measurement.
{"material": "amorphous SiO₂/largely crystalline HfO₂ with an oxide layer of 75% Be and 25% Ge", "family": "dipole layers between amorphous silica and largely crystalline hafnia", "design": {"dopant": "Be", "codopant": "Ge", "share": 25}, "added_cations_1e14_per_cm2": {"Be": 5.44, "Ge": 1.81}, "method": "Learned potentials made this structure. NEP89 quenched the two films, and PET-MAD relaxed them, and then, with every mass set to 25 u, melted the middle of the stack at 5000 K, held it at 3200 K for 4.5 ps, cooled it to 1400 K in 9 ps and then to 100 K, and relaxed it. r²SCAN at 500 eV (PAW, Γ point, dipole correction) then relaxed it for up to 12 steps, towards 0.12 eV/Å. Atoms tagged 0 stayed where the potentials put them, and those tagged 2 moved as one body. The undoped stacks' and crystalline oxides' values were calculated beforehand in the DFT code, with the same PAW files. A threshold shift is the vacuum step of a blank, which is the same stack with a layer of HfO₂, less this stack's.", "check_against_measurements": "This method missed its check: for six elements, differences between mean shifts were 0.32 V off, where 0.25 was allowed and predicting no change gives 0.44. That supports a large change's direction, and not its size. The other quantities are unchecked. No measured shift was compared for Be. No measured shift was compared for Ge.", "limits": "There is no silicon channel, gate metal or fixed charge, and the layer was put at the interface by hand. The potentials have no explicit long-range electrostatics. PET-MAD's energies favour large dipoles more than r²SCAN's do, so it probably exaggerates differences between layers. The slab's free faces can set its gap. The melt's height is fixed by an assumed volume for each oxide, which the added thickness mostly repeats.", "note": "This is one small glass. Its step scatters from glass to glass by 0.6 to 1.2 V, depending on the layer, so only the mean of many is a prediction. A state's shares are as the DFT code divides it among the atoms, and another division would give other shares.", "zero_of_the_shifts": "The blank only adds HfO₂ to HfO₂, which should shift nothing, yet its vacuum step lies 0.26 ± 0.05 V from that of the stack with no layer, for an unknown cause. So the zero of these shifts is unsure by about that much, and those from the blank were mostly more negative than the measured ones.", "threshold_shift_of_all_cells_V": {"mean": 0.095, "standard_error": 0.079, "cells": 124, "mean_from_the_stack_with_no_layer": 0.355}, "r2SCAN": {"vacuum_step_hafnia_less_silica_eV": -1.469, "slab_gap_eV": 4.536, "highest_filled_state_shares": {"Si": 0.0, "O": 0.95, "Hf": 0.04, "Be": 0.0, "Ge": 0.0}, "lowest_empty_state_shares": {"Si": 0.0, "O": 0.44, "Hf": 0.51, "Be": 0.01, "Ge": 0.03}, "threshold_shift_V": 0.077, "largest_force_left_eV_per_angstrom": 0.078, "dopants": {"Be": {"effective_coordination_number": 2.96, "oxygen_bond_angstrom": 1.552, "share_of_its_oxygens_on_Si": 0.08, "share_of_its_oxygens_on_Hf": 0.62}, "Ge": {"effective_coordination_number": 3.92, "oxygen_bond_angstrom": 1.769, "share_of_its_oxygens_on_Si": 0.0, "share_of_its_oxygens_on_Hf": 0.62}}, "Si_O_Si_bridges": 47, "oxygens_on_one_Si": 2, "O_O_bonds": 0}, "structure_from_the_learned_potentials": {"cell_angstrom": [10.5, 10.5, 28.0], "elements": "Si O O O O O O O O O Si Si O Si O O O O O Si O O Si Si Si O O Si O O O O O Si Si Si Si O O O Si O Si O O Si O Si O O O O O O O Si Si O O Si O Si Si O O Si O O O O O Si Hf Hf O Hf Hf O O O Hf O Hf O O O O O O O O O O O Hf Hf O O O O O O O O O O O Hf O O O Hf O Hf Hf O Hf O O Hf O Hf Hf O O Hf O O Hf O O Hf Hf O Hf O O O Hf O Hf O O Hf O Be Be Ge O Be O O O Be Be O Be Ge O O O O", "tags": "010010000000111110100001100110100011110101010110101010110010011000011110111212122212222222211122112221121221121212111212122211122111212111121221111111111111111111", "positions_angstrom": [[1.001, 0.464, 6.241], [0.734, 9.236, 9.975], [0.733, 9.462, 5.614], [10.414, 1.648, 5.9], [2.7, 8.744, 11.679], [9.079, 9.995, 8.578], [3.467, 5.588, 7.453], [7.79, 6.24, 5.253], [2.524, 7.428, 5.628], [0.857, 7.606, 7.566], [3.625, 1.691, 6.705], [9.263, 5.832, 5.836], [8.719, 1.358, 12.288], [4.162, 9.438, 11.58], [6.074, 2.08, 12.225], [7.816, 2.903, 14.829], [7.415, 6.583, 11.59], [1.061, 4.887, 7.803], [0.44, 10.22, 12.378], [0.24, 6.236, 8.196], [2.949, 3.075, 7.191], [9.174, 3.035, 7.933], [0.988, 7.881, 5.964], [8.234, 5.213, 11.292], [3.085, 4.302, 11.174], [4.939, 6.402, 5.305], [7.831, 2.153, 5.875], [10.305, 1.16, 11.883], [0.382, 6.366, 9.779], [4.55, 7.909, 7.385], [4.762, 1.917, 10.033], [6.599, 3.22, 7.933], [0.977, 0.293, 7.847], [2.572, 4.368, 8.066], [7.601, 2.41, 11.751], [0.053, 10.446, 9.137], [0.576, 6.136, 11.361], [7.43, 8.976, 10.427], [10.41, 6.859, 5.243], [5.352, 8.364, 11.996], [3.802, 6.824, 6.42], [7.732, 2.325, 10.128], [9.294, 2.764, 6.309], [8.117, 4.806, 9.702], [5.089, 1.95, 6.037], [6.474, 7.753, 10.972], [2.698, 4.093, 9.63], [7.906, 3.385, 8.91], [0.581, 2.351, 12.644], [3.947, 0.714, 7.938], [4.035, 0.27, 12.455], [9.305, 6.053, 7.46], [10.442, 1.16, 10.242], [6.349, 5.993, 7.415], [1.973, 5.335, 11.765], [4.752, 2.634, 11.473], [7.565, 9.588, 8.909], [6.233, 4.165, 5.478], [0.512, 7.581, 12.068], [6.339, 5.727, 5.808], [6.504, 0.295, 8.683], [4.963, 0.569, 9.165], [1.109, 8.987, 11.533], [2.498, 0.951, 5.793], [7.126, 8.416, 7.89], [6.422, 2.822, 6.346], [9.533, 4.225, 5.583], [9.774, 5.323, 11.806], [5.679, 7.132, 9.697], [4.747, 4.319, 11.208], [4.49, 9.8, 10.036], [5.906, 7.376, 8.12], [1.888, 3.03, 18.705], [8.823, 2.669, 18.721], [6.878, 7.92, 14.968], [8.834, 7.001, 22.328], [5.161, 7.675, 18.674], [1.83, 8.255, 20.744], [5.142, 0.809, 17.551], [1.833, 0.281, 20.938], [3.582, 9.667, 21.227], [5.332, 8.255, 20.746], [7.108, 5.29, 17.485], [0.086, 5.851, 22.751], [3.582, 3.044, 22.699], [8.833, 5.529, 20.942], [0.083, 8.291, 22.7], [5.331, 3.005, 20.742], [7.079, 3.043, 22.698], [7.082, 8.294, 22.703], [3.584, 0.604, 22.752], [1.643, 9.662, 17.039], [3.714, 4.043, 19.091], [8.772, 6.431, 17.081], [3.583, 4.416, 21.227], [0.083, 9.666, 21.23], [7.208, 9.352, 19.115], [3.241, 1.595, 18.574], [0.083, 3.043, 22.696], [7.082, 0.604, 22.757], [1.833, 3.006, 20.742], [7.037, 6.822, 18.873], [0.023, 4.215, 19.097], [3.583, 5.854, 22.754], [3.614, 9.392, 19.024], [8.832, 8.256, 20.746], [5.335, 0.28, 20.938], [10.443, 0.151, 17.247], [5.542, 8.78, 17.09], [5.332, 5.53, 20.939], [3.328, 6.872, 18.397], [7.082, 9.666, 21.232], [0.134, 1.726, 15.535], [1.834, 7.001, 22.326], [5.227, 2.632, 18.61], [8.96, 3.917, 17.081], [7.009, 0.116, 17.594], [8.832, 0.279, 20.943], [8.768, 9.185, 16.841], [5.333, 1.751, 22.326], [5.269, 6.004, 17.208], [8.832, 1.752, 22.327], [5.332, 7.001, 22.328], [7.081, 5.854, 22.752], [3.951, 7.14, 15.204], [1.474, 2.886, 14.309], [7.026, 1.65, 19.024], [0.083, 0.604, 22.753], [1.834, 1.753, 22.325], [0.11, 6.948, 18.784], [10.395, 9.482, 18.979], [1.764, 8.193, 18.398], [7.081, 4.417, 21.227], [0.276, 1.708, 18.491], [0.084, 4.417, 21.227], [1.813, 4.302, 17.188], [7.207, 4.164, 19.116], [3.227, 3.957, 15.069], [8.785, 7.952, 18.582], [1.835, 5.531, 20.936], [0.097, 5.478, 17.364], [3.579, 8.294, 22.697], [8.832, 3.005, 20.744], [3.3, 5.728, 16.495], [5.348, 1.981, 14.925], [3.832, 0.22, 18.205], [3.95, 2.561, 14.963], [9.349, 3.013, 15.543], [2.864, 1.462, 14.603], [5.742, 0.492, 14.985], [8.653, 1.287, 17.215], [3.164, 2.857, 12.038], [0.057, 4.234, 15.044], [3.65, 0.304, 13.922], [6.467, 2.823, 15.534], [1.522, 6.787, 16.671], [7.73, 9.066, 15.543], [5.224, 8.305, 15.361], [6.068, 3.48, 16.905], [4.635, 9.893, 14.768], [7.743, 3.962, 12.178], [7.061, 10.467, 15.509]]}, "structure_after_r2SCAN": {"cell_angstrom": [10.5, 10.5, 28.0], "elements": "Si O O O O O O O O O Si Si O Si O O O O O Si O O Si Si Si O O Si O O O O O Si Si Si Si O O O Si O Si O O Si O Si O O O O O O O Si Si O O Si O Si Si O O Si O O O O O Si Hf Hf O Hf Hf O O O Hf O Hf O O O O O O O O O O O Hf Hf O O O O O O O O O O O Hf O O O Hf O Hf Hf O Hf O O Hf O Hf Hf O O Hf O O Hf O O Hf Hf O Hf O O O Hf O Hf O O Hf O Be Be Ge O Be O O O Be Be O Be Ge O O O O", "tags": "010010000000111110100001100110100011110101010110101010110010011000011110111212122212222222211122112221121221121212111212122211122111212111121221111111111111111111", "positions_angstrom": [[1.001, 0.464, 6.241], [0.725, 9.192, 9.949], [0.733, 9.462, 5.614], [10.414, 1.648, 5.9], [2.711, 8.68, 11.61], [9.079, 9.995, 8.578], [3.467, 5.588, 7.453], [7.79, 6.24, 5.253], [2.524, 7.428, 5.628], [0.857, 7.606, 7.566], [3.625, 1.691, 6.705], [9.263, 5.832, 5.836], [8.775, 1.338, 12.249], [4.186, 9.348, 11.55], [6.108, 2.073, 12.214], [8.187, 2.7, 14.743], [7.465, 6.563, 11.59], [1.061, 4.887, 7.803], [0.457, 10.161, 12.351], [0.24, 6.236, 8.196], [2.949, 3.075, 7.191], [9.174, 3.035, 7.933], [0.988, 7.881, 5.964], [8.263, 5.186, 11.297], [3.1, 4.282, 11.165], [4.939, 6.402, 5.305], [7.831, 2.153, 5.875], [10.361, 1.119, 11.869], [0.393, 6.356, 9.78], [4.55, 7.909, 7.385], [4.745, 1.877, 10.055], [6.599, 3.22, 7.933], [0.977, 0.293, 7.847], [2.572, 4.368, 8.066], [7.645, 2.389, 11.745], [0.06, 10.424, 9.131], [0.594, 6.103, 11.357], [7.439, 8.961, 10.423], [10.41, 6.859, 5.243], [5.364, 8.272, 11.973], [3.802, 6.824, 6.42], [7.743, 2.317, 10.12], [9.294, 2.764, 6.309], [8.124, 4.798, 9.707], [5.089, 1.95, 6.037], [6.514, 7.714, 10.961], [2.694, 4.054, 9.63], [7.906, 3.385, 8.91], [0.695, 2.252, 12.645], [3.947, 0.714, 7.938], [4.118, 0.132, 12.485], [9.305, 6.053, 7.46], [10.494, 1.139, 10.231], [6.349, 5.993, 7.415], [2.005, 5.32, 11.759], [4.8, 2.638, 11.462], [7.565, 9.588, 8.909], [6.233, 4.165, 5.478], [0.522, 7.544, 12.068], [6.339, 5.727, 5.808], [6.504, 0.295, 8.683], [4.959, 0.543, 9.165], [1.12, 8.937, 11.5], [2.498, 0.951, 5.793], [7.126, 8.416, 7.89], [6.422, 2.822, 6.346], [9.533, 4.225, 5.583], [9.808, 5.264, 11.795], [5.714, 7.094, 9.691], [4.756, 4.302, 11.171], [4.508, 9.754, 10.014], [5.906, 7.376, 8.12], [2.308, 2.663, 18.614], [9.247, 2.284, 18.634], [7.237, 7.666, 14.777], [9.254, 6.603, 22.239], [5.594, 7.324, 18.571], [2.251, 7.857, 20.655], [5.555, 0.454, 17.456], [2.254, -0.117, 20.85], [4.003, 9.269, 21.139], [5.753, 7.857, 20.657], [7.52, 4.927, 17.411], [0.507, 5.453, 22.663], [4.003, 2.646, 22.61], [9.254, 5.131, 20.853], [0.504, 7.893, 22.612], [5.752, 2.607, 20.654], [7.5, 2.645, 22.609], [7.503, 7.896, 22.614], [4.005, 0.206, 22.663], [2.035, 9.291, 16.926], [4.137, 3.672, 19.01], [9.184, 6.06, 16.989], [4.004, 4.018, 21.139], [0.504, 9.268, 21.141], [7.601, 8.953, 19.031], [3.653, 1.224, 18.499], [0.504, 2.645, 22.608], [7.503, 0.206, 22.668], [2.254, 2.608, 20.654], [7.457, 6.434, 18.799], [0.45, 3.834, 19.001], [4.004, 5.456, 22.666], [4.044, 9.037, 18.929], [9.253, 7.858, 20.657], [5.756, -0.118, 20.849], [10.848, -0.215, 17.152], [5.974, 8.425, 16.981], [5.752, 5.132, 20.85], [3.752, 6.527, 18.312], [7.503, 9.268, 21.143], [0.51, 1.464, 15.425], [2.255, 6.603, 22.237], [5.644, 2.261, 18.534], [9.365, 3.544, 17.011], [7.419, -0.255, 17.523], [9.253, -0.119, 20.854], [9.127, 8.818, 16.744], [5.754, 1.353, 22.237], [5.693, 5.671, 17.117], [9.253, 1.354, 22.239], [5.753, 6.603, 22.239], [7.502, 5.456, 22.663], [4.343, 6.84, 15.125], [1.867, 2.682, 14.196], [7.442, 1.269, 18.945], [0.504, 0.206, 22.664], [2.255, 1.355, 22.237], [0.524, 6.58, 18.682], [10.797, 9.111, 18.873], [2.17, 7.825, 18.287], [7.502, 4.019, 21.138], [0.708, 1.33, 18.388], [0.505, 4.019, 21.138], [2.254, 3.94, 17.095], [7.623, 3.78, 19.032], [3.653, 3.742, 14.949], [9.194, 7.567, 18.482], [2.256, 5.133, 20.847], [0.526, 5.104, 17.254], [4.0, 7.896, 22.609], [9.253, 2.607, 20.655], [3.731, 5.41, 16.401], [5.707, 1.694, 14.876], [4.255, -0.135, 18.121], [4.323, 2.324, 14.939], [9.74, 2.736, 15.433], [3.191, 1.254, 14.656], [6.085, 0.206, 14.982], [9.071, 0.903, 17.151], [3.212, 2.852, 12.095], [0.461, 4.0, 15.025], [3.951, 0.073, 13.98], [6.845, 2.532, 15.452], [1.942, 6.437, 16.588], [8.092, 8.765, 15.428], [5.601, 8.02, 15.241], [6.456, 3.139, 16.838], [4.966, 9.631, 14.738], [7.759, 3.94, 12.181], [7.435, 10.178, 15.432]]}, "run_times": ["melt and quench of 2 cells with the learned potential PET-MAD, 64 runs (162 atoms): 2,275 to 5,627 s each on 4 vCPUs (AMD EPYC, Intel Xeon).", "r²SCAN relaxation, 128 runs (162 atoms): 109 to 960 s each on 16 vCPUs (AMD EPYC, Intel Xeon).", "HSE06 single point, 4 runs (162 atoms): 334 to 816 s each on 16 vCPUs (AMD EPYC, Intel Xeon)."]}